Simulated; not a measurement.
{"film": "amorphous In–Ga–Zn oxide (In:Ga:Zn = 1:3:6)", "defect": "an oxygen vacancy", "method": "Plane-wave PAW DFT in VASP 6.6.1, with the potentials In_d, Ga_d_GW, Zn, O and H, at 450 eV, in a periodic amorphous cell of about 72 metal atoms, made self-consistent at the one k-point (¼, ¼, ¼). Each run begins with a rough one in PBEsol, which in a charged cell gives a BRMIX warning, as it starts from neutral atoms. Every run is a single point at a structure that r²SCAN relaxed in our DFT code, in a cell that a learned potential had quenched. A defect's structure is a minimum from a search about one site. It needn't be the lowest there, nor its charge the stable one. The cell has one defect for about 100 O, and a uniform background cancels any charge. Its O are matched to the perfect film's by the least movement, which also names any vacant site, and a distance from the defect is from the nearest of that site and its H. r²SCAN and LAK are meta-GGAs, and HSE06 is a screened hybrid. A quadrupole coupling, as NMR sees it, is C_Q = eQV_zz/h, where V_zz is the largest principal value in size of the electric field gradient at the nucleus, with the atoms at rest and no spin. η is that tensor's asymmetry, from 0 to 1, and near 1 the sign of C_Q means little. Q is 2.85783 for ²H, −25.58 for ¹⁷O, 772 for ¹¹⁵In, 107 for ⁷¹Ga and 122 for ⁶⁷Zn, in mb (Pyykkö, Mol. Phys. 116, 1328, 2018), the last good to 8%. The cores are frozen, so their polarisation is left out. The atoms described are any H, any hydroxyl's O, the nearest metal to any H on metal and, where electrons are trapped, the nearby metal or pair of metals whose spheres gain most s electrons in r²SCAN. Beside an H, those must also match the metals that hold the electrons in our DFT code. If that leaves no O or no metal, the most changed one is added, which is that within 4 Å whose 1s level the defect moves most, up or down. In, Ga and Zn count as bonded to O within 2.65, 2.35 and 2.5 Å, and to H within 2.45, 2.2 and 2.25, and H to O within 1.3.", "film's_making": "The film is modelled by 8 cubic, periodic and stoichiometric cells of 154 atoms, with no surface and no hydrogen of their own. A learned potential cooled each from a melt, at 10 K/ps from 1,900 to 700 K, at no pressure. r²SCAN relaxed the cells to zero pressure, though a cube keeps a shear stress of about 1 GPa, and aged them: it put a vacancy (neutral, and +2) or a proton at each O, or a hydride beside each metal atom, relaxed, undid that and relaxed again, and kept any form that was over 0.04 eV lower with no O–O or metal–metal bond. A wider search can still find lower ones. A sputtered or ALD film isn't made so, and its structure may differ.", "known_errors": "Against PySCF's r²SCAN with all electrons in 11 small molecules, the gradients at In, Ga and Zn were on average 10 to 12% too small with the usual potentials, and 2 to 4% with semicore ones, which free the next s and p shells. With either they were about 4% too small at O, and 3% too large at H. In four cells of amorphous InGaZnO₄, semicore potentials raised In's by 10%, Ga's by 9% and Zn's by 4%. No value here is corrected for that. In five defects' cells with the usual potentials, a cutoff of 600 eV or four k-points moved an element's in r²SCAN by under 1% on average. No larger cell was tried, and no second code has repeated a film.", "lab_check": "Against seven measured couplings of Zn, Ga and O in crystalline oxides and hydroxides, r²SCAN's median miss was 20%, which misses our bar of 15%, LAK's 20% and HSE06's 18%. r²SCAN's were 20 to 26% too small at three Ga, 43% at the one Zn, and up to 17% too large at three O. With semicore potentials, which we tried afterwards, its median miss was 18%. We found none at In or H, or in a film.", "series": "Quadrupole couplings: oxygen vacancies in amorphous In–Ga–Zn oxide (In:Ga:Zn = 1:3:6)", "cell": {"name": "cell 4, site 70", "atoms_with_no_defect": "In7 Ga21 Zn42 O84", "side_Å": 12.47, "film's_density_g/cm³": 5.44}, "charge": "0", "metals_about_the_vacant_site_in_the_perfect_film": "GaZn2", "atoms_within_4_Å_of_the_defect_or_described_below,_by_their_numbers_in_this_cell,_xyz_in_Å": "the vacant site: 0.00 0.00 0.00; Ga 22: -0.70 -0.55 1.24; Zn 61: 1.25 0.65 0.79; O 78: -1.70 -1.78 0.10; Zn 68: -0.47 -2.19 -1.25; O 152: 1.19 1.05 -2.30; O 148: -2.00 0.76 1.82; Ga 15: 2.23 -0.37 -1.85; O 139: 1.35 -1.99 -1.79; O 150: 3.00 0.19 -0.17; O 87: 1.45 2.69 0.26; O 141: -0.90 -1.79 2.58; O 140: -1.21 -1.21 -2.88; O 108: 1.90 1.26 2.60; Zn 66: -3.32 -1.31 -0.92; Zn 39: -3.27 1.76 0.77; Zn 53: 2.07 2.71 -1.70; O 110: 2.61 -2.00 1.94; Zn 31: -1.47 2.40 2.78", "about_this_form": ["The film doesn't go back once this defect is undone, so its changes include a lasting rearrangement."], "nuclei": [{"nucleus": "¹⁷O of atom 108", "is": "the most changed O within 4 Å", "neighbours_(and_how_many_O_each_metal_has)": "Ga at 1.85 Å (4 O), Ga at 1.85 Å (4 O), Zn at 2.02 Å (3 O)", "from_the_defect_Å": 3.46, "in_the_perfect_film": "Ga at 1.89 Å (4 O), Ga at 1.90 Å (4 O), Ga at 1.91 Å (4 O)", "moved_from_there_Å": 0.72, "in_the_perfect_film_in_r²SCAN": {"C_Q_MHz": 5.76, "η": 0.17}, "C_Q_MHz": {"r²SCAN": 4.38, "LAK": 4.11, "HSE06": 4.56}, "η": {"r²SCAN": 0.74, "LAK": 0.75, "HSE06": 0.74}}, {"nucleus": "⁷¹Ga of atom 22", "is": "a metal with a share of the trapped electrons", "neighbours": "O at 1.84, 1.93 and 1.95 Å; nearest metal Zn at 2.34 Å", "from_the_defect_Å": 1.53, "in_the_perfect_film": "O at 1.79, 1.82, 1.90 and 1.91 Å; nearest metal Zn at 3.13 Å", "moved_from_there_Å": 0.95, "s_electrons_gained_in_r²SCAN": 0.13, "in_the_perfect_film_in_r²SCAN": {"C_Q_MHz": -18.1, "η": 0.21}, "C_Q_MHz": {"r²SCAN": -31.1, "LAK": -32.0, "HSE06": -32.9}, "η": {"r²SCAN": 0.21, "LAK": 0.21, "HSE06": 0.21}}, {"nucleus": "⁶⁷Zn of atom 61", "is": "a metal with a share of the trapped electrons", "neighbours": "O at 2.02, 2.05 and 2.12 Å; nearest metal Ga at 2.34 Å", "from_the_defect_Å": 1.62, "in_the_perfect_film": "O at 1.87, 1.94, 2.05 and 2.11 Å; nearest metal Zn at 2.81 Å", "moved_from_there_Å": 2.37, "s_electrons_gained_in_r²SCAN": 0.09, "in_the_perfect_film_in_r²SCAN": {"C_Q_MHz": -29.8, "η": 0.4}, "C_Q_MHz": {"r²SCAN": -22.9, "LAK": -23.6, "HSE06": -24.7}, "η": {"r²SCAN": 0.63, "LAK": 0.61, "HSE06": 0.59}}], "other_atoms_within_4_Å": {"columns": "the atom (and its neighbours), its distance from the defect in Å, C_Q in MHz in the perfect film in r²SCAN, the same here in r²SCAN, LAK and HSE06, and η here in r²SCAN", "rows": ["O 78 (GaZn3) 2.46 -2.79 1.17 1.05 1.22 0.60", "Zn 68 (4 O) 2.56 19.9 -32.7 -33.0 -34.1 0.47", "O 152 (Ga2Zn, was Ga2Zn2) 2.80 2.53 4.20 3.93 4.31 0.55", "O 148 (GaZn3) 2.81 3.01 1.99 1.84 2.10 0.92", "Ga 15 (4 O) 2.92 -8.4 14.5 14.5 15.1 0.41", "O 139 (InGaZn2) 3.00 3.56 4.43 4.19 4.60 0.36", "O 150 (Ga2Zn2, was Ga2Zn) 3.01 5.00 1.97 1.91 2.02 0.71", "O 87 (GaZn3) 3.07 -3.45 2.99 2.68 3.17 0.60", "O 141 (GaZn2) 3.27 -4.59 3.78 3.53 3.94 0.55", "O 140 (Zn4) 3.35 -2.45 -2.86 -2.72 -2.94 0.41", "Zn 66 (4 O) 3.69 35.9 27.4 27.9 27.8 0.17", "Zn 39 (4 O) 3.79 36.7 38.8 39.3 -39.4 0.94", "Zn 53 (4 O) 3.81 21.1 16.9 17.2 17.2 0.49", "O 110 (GaZn2) 3.82 4.96 4.60 4.37 4.72 0.67", "Zn 31 (4 O) 3.96 -13.7 -12.8 -13.0 -13.5 0.60"]}, "run_times": ["r²SCAN ground state, with core levels and field gradients, in VASP, 2 runs (153 to 154 atoms): 477 to 484 s each on 16 vCPUs (AMD EPYC, Intel Xeon).", "LAK ground state, with core levels and field gradients, in VASP (153 atoms): 783 s on 16 vCPUs (AMD EPYC).", "HSE06 ground state, with core levels and field gradients, in VASP (153 atoms): 1,861 s on 16 vCPUs (AMD EPYC)."]}